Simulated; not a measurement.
{"formula": "Zn7P10", "space_group": "Fdd2", "property": "electronic permittivity and Born charges", "method": {"name": "HSE06 perturbation theory, with the ions held, on the structure from r²SCAN", "program": "dft", "known_error": "In our tests of HSE06 on 19 crystals without moments, the electronic permittivity was typically 2% from the measured one, and at worst 35% too low."}, "notes": ["The indices and the reflectance, at normal incidence, hold well below the gap and above the vibrations, and the polarisability is by Clausius and Mossotti's relation. A single permittivity is a mean over directions, and the single index and the reflectance follow from the mean electronic permittivity. The principal indices are listed lowest first, and the birefringence is their spread.", "Tensors have x along a and y in the plane of a and b, and a Born tensor is that of the atom at its site's listed position, with a row for each direction of the field. An element's sites are numbered in the structure's order.", "The structure's stability wasn't tested in HSE06.", "The remaining notes are on the crystal's structure and ground state.", "The gap in r²SCAN is typically 20 to 30% too narrow, by our tests."], "caution": "Some of these results are doubtful; see the notes after them.", "structure": {"cell": {"a": 21.507, "b": 26.074, "c": 4.36}, "sites": [["Zn", "8a", 0, 0, 0], ["Zn", "16b", 0.0002, 0.2019, 0.4709], ["Zn", "16b", 0.1117, 0.2896, 0.6666], ["Zn", "16b", 0.1204, 0.4226, 0.2698], ["P", "16b", 0.036, 0.1376, 0.821], ["P", "16b", 0.0416, 0.0611, 0.6375], ["P", "16b", 0.0439, 0.4402, 0.8615], ["P", "16b", 0.0497, 0.3696, 0.5967], ["P", "16b", 0.0798, 0.2482, 0.2149]], "relaxed_in": "r²SCAN", "starting_structure": "a calculated one from the Materials Cloud three-dimensional crystals database, as copied in the data set Massive Atomic Diversity"}, "values": {"electronic_permittivity": 11.0, "refractive_index": 3.31, "principal_refractive_indices": [3.228, 3.31, 3.393], "birefringence": 0.165, "reflectance_below_the_gap": 0.287, "electronic_polarisability_Å3_per_formula_unit": 56.1, "electronic_permittivity_tensor": [[10.4, 0, 0], [0, 11.5, 0], [0, 0, 11.0]], "born_charges_e": [{"site": "Zn1", "mean": 1.81, "tensor": [[0.97, -0.14, 0], [-0.06, 2.35, 0], [0, 0, 2.1]]}, {"site": "Zn2", "mean": 1.84, "tensor": [[1.63, 0.09, -0.46], [0.17, 2.27, 0.18], [-0.39, 0.14, 1.63]]}, {"site": "Zn3", "mean": 2.14, "tensor": [[2.14, -0.15, 0.13], [-0.26, 2.02, -0.14], [0.12, -0.09, 2.27]]}, {"site": "Zn4", "mean": 2.03, "tensor": [[2.63, 0.37, 0], [0.27, 1.78, 0.14], [-0.09, -0.01, 1.67]]}, {"site": "P1", "mean": -0.93, "tensor": [[-1.16, 0.01, -0.1], [0.08, -0.93, 0.53], [-0.25, 0.41, -0.7]]}, {"site": "P2", "mean": -0.93, "tensor": [[-0.92, -0.15, 0.28], [-0.34, -0.86, 0.27], [0.25, 0.11, -1.0]]}, {"site": "P3", "mean": -1.04, "tensor": [[-0.94, 0.35, -0.78], [0.46, -1.12, 0.53], [-0.7, 0.32, -1.06]]}, {"site": "P4", "mean": -1.25, "tensor": [[-1.31, -0.24, 0.48], [-0.18, -1.54, 0.88], [0.67, 0.94, -0.9]]}, {"site": "P5", "mean": -2.78, "tensor": [[-2.56, 0.14, 0.12], [0.25, -2.8, 0.23], [0.3, 0.22, -2.96]]}]}, "ground_state": {"method": "r²SCAN", "program": "dft", "energy_above_hull_meV_per_atom": 71, "magnetic_order": "none"}, "notes_on_the_results": {"notes": ["Those differ slightly, which adds to the error of any difference between the runs, and can by itself fail a check.", "The field's first k-mesh was too coarse, so HSE06's response is from a finer one."]}, "run_times": {"this_property": ["HSE06 single point (34 atoms, 12 k-points): 58 s on 16 vCPUs (Intel Xeon).", "HSE06 DFPT permittivity and Born charges with their ground state (34 atoms, 12 k-points): 32 min on 32 vCPUs (Intel Xeon).", "r²SCAN DFPT permittivity and Born charges with their ground state (34 atoms, 12 k-points): 3.2 min on 16 vCPUs (Intel Xeon).", "r²SCAN DFPT permittivity and Born charges with their ground state (34 atoms, 36 k-points, 243-point k-mesh for the density and further k-points of its own for the field's response): 4.0 min on 16 vCPUs (AMD EPYC).", "HSE06 DFPT permittivity and Born charges with their ground state (34 atoms, 40 k-points, further k-points of its own for the field's response): 6.2 min on 32 vCPUs (Intel Xeon).", "Together these used 22 vCPU-hours."]}}